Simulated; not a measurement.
{"formula": "CoMnB2O5", "space_group": "P-1", "property": "relaxed structure and formation energy", "method": {"name": "r²SCAN+U (U = 2.3 eV on Co and 1.7 eV on Mn)", "program": "dft", "known_error": "On oxides and halides with a U in our tests, it missed measured formation enthalpies by 0.03 eV per atom and volumes by 1% on average. Its competing phases and elements may have used any of our builds. Put on one zero, their energies agreed within 0.13 meV per atom in nine of ten, but about one magnetic run in fifty ended in another state."}, "notes": ["A learned potential took the relaxation's first steps, and DFT finished it. No distortion of lower symmetry was looked for, except any that an order of spins or orbitals brings, so the crystal may be unstable against one.", "The hull is built from a list of measured and predicted phases of these elements, in the same method. Most of those were relaxed by a learned potential and then loosely by DFT, which in a few left the potential's cell as it was.", "The energies of the metals with a U, and of O₂, F₂ and Cl₂, each have a shift that is fitted to measured formation enthalpies.", "A label such as B1 counts that element's sites, in the structure's order.", "The formation energy is relative to Co's fitted energy, Mn's fitted energy, α-rhombohedral B and O₂'s fitted energy.", "Our list of phases has no other structure of this formula, so none was compared.", "The relaxed crystal is itself among the listed phases, one from the Materials Project.", "Its gap is called direct or indirect in the zone of the magnetic cell, which is twice as large as the crystal's primitive cell and folds its bands.", "In our tests on oxides, the gap in r²SCAN with a U missed measured ones by 0.5 eV on average, and was about as often too wide as too narrow.", "r²SCAN+U can choose the wrong magnetic order, or give one to a crystal that really has none."], "caution": "Some of these results are doubtful; see the notes after them.", "structure": {"cell": {"a": 3.225, "b": 6.204, "c": 9.374, "alpha": 104.28, "beta": 89.98, "gamma": 91.96}, "sites": [["Co", "2i", 0.2325, 0.3709, 0.0975], ["Mn", "2i", 0.2525, 0.782, 0.6371], ["B", "2i", 0.3192, 0.3195, 0.6534], ["B", "2i", 0.325, 0.8811, 0.1667], ["O", "2i", 0.2065, 0.0909, 0.1772], ["O", "2i", 0.2427, 0.2818, 0.5079], ["O", "2i", 0.2592, 0.6975, 0.0533], ["O", "2i", 0.2743, 0.5213, 0.7504], ["O", "2i", 0.4634, 0.1403, 0.7045]], "relaxed_in": "r²SCAN+U (U = 2.3 eV on Co and 1.7 eV on Mn)", "before_relaxation": {"source": "a calculated one from the Alexandria database", "space_group": "P-1", "cell": {"a": 3.266, "b": 6.273, "c": 9.465, "alpha": 104.6, "beta": 90.44, "gamma": 91.53}, "sites": [["Co", "2i", 0.2332, 0.3716, 0.0977], ["Mn", "2i", 0.2535, 0.7825, 0.6382], ["B", "2i", 0.3179, 0.3197, 0.6538], ["B", "2i", 0.3277, 0.8813, 0.1666], ["O", "2i", 0.2151, 0.0924, 0.1785], ["O", "2i", 0.2439, 0.2821, 0.5084], ["O", "2i", 0.2568, 0.6981, 0.0531], ["O", "2i", 0.2751, 0.5221, 0.751], ["O", "2i", 0.4566, 0.1407, 0.7056]]}}, "values": {"formation_energy_eV_per_atom": -2.248, "energy_above_hull_meV_per_atom": 15, "band_gap_eV": 3.09, "gap_is_direct": true, "least_direct_gap_eV": 3.09, "density_g_per_cm3": 3.94, "volume_Å3_per_atom": 10.09, "magnetic_order": "antiferromagnetic", "kind_of_order_is_decided_in_this_method": true, "net_moment_μB_per_formula_unit": 0.0, "dimensions_of_bonding": 3, "is_polar": false, "nearest_neighbours_Å": {"B–O": 1.35, "Co–O": 2.05, "Mn–O": 2.06}, "neighbours": {"Co": "6 O at 2.05 to 2.18 Å [CoO₆ octahedron, angles 81 to 102°]", "Mn": "6 O at 2.06 to 2.43 Å", "B1 and B2": "3 O at 1.35 to 1.42 Å", "O1": "1 B at 1.35 Å, 1 Co at 2.05 Å and 2 Mn at 2.29 and 2.43 Å", "O2": "1 B at 1.35 Å and 2 Mn at 2.06 and 2.10 Å", "O3": "1 B at 1.36 Å and 3 Co (1 at 2.09, 1 at 2.15 and 1 at 2.16 Å)", "O4": "1 B at 1.37 Å, 2 Co at 2.11 and 2.18 Å and 1 Mn at 2.15 Å", "O5": "2 B at 1.41 and 1.42 Å (135° apart) and 1 Mn at 2.24 Å"}, "shortest_distances_of_other_pairs_Å": {"Co–Co": 3.13, "Mn–Mn": 3.23, "Co–Mn": 3.26}, "lowest_mixture_of_other_formulas": [{"formula": "Co4B6O13", "space_group": "I-43m", "share_of_atoms": 0.568, "formation_energy_eV_per_atom": -2.239, "structure_is_from": "the Materials Project"}, {"formula": "Mn3(BO3)2", "space_group": "Pnnm", "share_of_atoms": 0.407, "formation_energy_eV_per_atom": -2.359}, {"formula": "CoO", "space_group": "P6_3mc", "share_of_atoms": 0.025, "formation_energy_eV_per_atom": -1.233, "structure_is_from": "the Materials Project"}], "energy_above_that_mixture_meV_per_atom": 15}, "notes_on_the_results": {"notes": ["Through its 6 O, Co shares edges with 4 Co and 2 Mn, and corners with 6 B. Through its 6 O, Mn shares edges with 2 Co, 2 Mn and 1 B, and corners with 5 B. Through its 3 O, B1 shares corners with 2 Co, 4 Mn and 1 B (B–O–B 135°). Through its 3 O, B2 shares an edge with 1 Mn, and corners with 4 Co, 1 Mn and 1 B (B–O–B 135°).", "The CoO in the mixture lies 4 meV per atom below its usual form, which is in space group Fm-3m (COD 1533087).", "Occupations of the d shells' natural orbitals, out of 1 for each spin, with U = 2.3 eV on Co and 1.7 eV on Mn: Co, majority 1.00 × 4, 0.99 and minority 1.00, 0.99, 0.11, 0.09, 0.03; Mn, majority 1.00 × 3, 0.99 × 2 and minority 0.09, 0.07, 0.04, 0.03, 0.02.", "The electrons with a U may settle in several states, and this is the lowest that a search found in this cell."]}, "run_times": {"relaxation_and_ground_state": ["The learned potential PET-OMat, first guess at the structure, which DFT may not use (18 atoms): 12 s on 4 vCPUs (AMD EPYC).", "r²SCAN+U single point, 46 runs (spin-polarised): from 7 s (18 atoms, 48 k-points, light settings) to 39 s (18 atoms, 216 k-points) on 16 vCPUs (AMD EPYC), summing to 10 min.", "r²SCAN+U search for the lowest filling of the orbitals, 2 runs (spin-polarised, light settings): 45 s (36 atoms, 8 k-points) and 2.0 min (18 atoms, 20 k-points) on 4 vCPUs (AMD EPYC).", "r²SCAN+U relaxation, 2 runs (spin-polarised): 17 s (18 atoms, 48 k-points, 6 steps) and 92 s (36 atoms, 108 k-points, 7 steps) on 16 vCPUs (AMD EPYC).", "r²SCAN+U single point with band energies, 2 runs (36 atoms, 108 k-points, spin-polarised): 37 s (bands at 16 k-points) and 63 s (bands at 116 k-points) on 16 vCPUs (AMD EPYC).", "Together these used 3.8 vCPU-hours."]}}